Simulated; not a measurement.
{"formula": "La2Pd4AuGe3", "space_group": "P-4m2", "property": "orbital make-up of the electronic states", "method": {"name": "r²SCAN, with Löwdin's projections of the states", "program": "our DFT code", "known_error": "In our tests on 61 crystals, our DFT code and VASP agreed within 0.05 eV on a centre and 1 point on a share nine times in ten, but another choice of orbitals often changes a share by 10 to 60% of itself, and typically moves a centre by 0.1 eV, or by 0.3 for an early metal's d and 0.7 for a metal's p."}, "notes": ["Our DFT code projects the states on free atoms' orbitals, made orthogonal by Löwdin's method, and our own script averages over energy, so counts and shares are approximate.", "A shell's centre is the mean energy of the middle 80% of its filled states, over all its element's atoms, and its marks are the means around their 10% and 90% points. Its count includes its share of the bonds, so a formally empty shell has one too.", "Energies are from the Fermi level, and states are counted down to −12 eV, or −17 for La 5d, Ge 4s and Ge 4p. A shell may have gaps between its marks, so its centre is a mean and needn't be a level. Weight in a distant band can pull a mark far out, and the centre too.", "Densities of states are of both spins, and are converged to about 5%, except beside narrow peaks and in dips. Those at the Fermi level are averaged over about 0.1 eV, so beside a steep edge they take in its tail.", "The rest of the states lies in shells that aren't named, such as most elements' outer s, or in no orbital, as between the atoms. Most metals' empty p shells aren't projected on, so their neighbours' counts and shares take in part of that weight.", "The d shell of La is wide enough to take in part of the neighbours' states, so its weight in the filled states and at the Fermi level can be too high.", "The f shell of La is empty in the free atom, so its count is mixed in from other states, and its weight in the filled states and at the Fermi level depends much on the projection.", "These states are calculated without spin–orbit coupling, which would split Au 5d."], "values": {"filled_shells": {"La 5d": {"electrons_per_atom": 2.0, "centre_eV": -2.58, "lower_mark_eV": -7.2, "upper_mark_eV": -0.3}, "La 4f": {"electrons_per_atom": 0.2, "centre_eV": -2.01, "lower_mark_eV": -5.1, "upper_mark_eV": -0.2}, "Pd 4d": {"electrons_per_atom": 9.3, "centre_eV": -3.43, "lower_mark_eV": -5.1, "upper_mark_eV": -1.9}, "Au 5d": {"electrons_per_atom": 9.6, "centre_eV": -4.7, "lower_mark_eV": -5.6, "upper_mark_eV": -2.3}, "Ge 4s": {"electrons_per_atom": 1.4, "centre_eV": -8.84, "lower_mark_eV": -9.8, "upper_mark_eV": -3.0}, "Ge 4p": {"electrons_per_atom": 2.9, "centre_eV": -3.05, "lower_mark_eV": -5.4, "upper_mark_eV": -0.4}}, "states_at_the_fermi_level_per_eV_per_atom": 0.58, "mean_states_per_eV_per_atom_in_ranges_from_the_fermi_level": {"−1.5 to 0 eV": 0.52, "−0.3 to 0 eV": 0.56, "0 to 0.3 eV": 0.48, "0 to 1.5 eV": 0.48}, "shares_at_the_fermi_level_percent": {"Ge 4p": 33, "La 5d": 27, "Pd 4d": 22, "La 4f": 3, "Ge 4s": 3, "Au 5d": 3, "the rest": 9}, "states_at_the_fermi_level_per_eV_per_atom_of_its_element": {"La 5d": 0.79, "La 4f": 0.093, "Pd 4d": 0.31, "Au 5d": 0.15, "Ge 4s": 0.051, "Ge 4p": 0.64}}, "structure": {"cell": {"a": 4.39, "c": 10.323}, "sites": [["La", "2g", 0, 0.5, 0.2557], ["Pd", "1a", 0, 0, 0], ["Pd", "1b", 0.5, 0.5, 0], ["Pd", "2g", 0, 0.5, 0.6435], ["Au", "1c", 0.5, 0.5, 0.5], ["Ge", "1d", 0, 0, 0.5], ["Ge", "2g", 0, 0.5, 0.8788]], "relaxed_in": "r²SCAN", "starting_structure": "a calculated one from the Alexandria database"}, "ground_state": {"method": "r²SCAN", "program": "our DFT code", "energy_above_hull_meV_per_atom": 42, "magnetic_order": "none"}, "notes_on_the_results": {"notes": ["Within 1.5 eV of the Fermi level the density of states, per eV and atom and averaged over about 0.1 eV, is highest (0.72) at −0.70 eV. Within 1.5 eV of the Fermi level it is lowest (0.37) at −1.15 eV."]}, "run_times": {"this_property": ["Our DFT code, r²SCAN single point with density of states (10 atoms, 256 k-points, 1,575-point k-mesh for the density of states): 37 s on 16 vCPUs (AMD EPYC)."]}}